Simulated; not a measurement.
{"fragment": "SiH2I2", "formula": "SiH2I2", "covered_by": "Co*, 6 in the cell, or 5.4 a nm²", "face": "CoSi₂(111)", "about": "Part of a network of reactions for the thermal atomic layer deposition of CoSi2 on itself. The slab was cut from the crystal at rev-vdW-DF2's lattice (a = 5.349 Å), and is 10.7 Å thick, with its lowest 50% of atoms held and Si outermost. In rev-vdW-DF2 it had the lowest surface energy of 18 endings of 9 low-index faces that aren't polar, each in its smallest cell, at chemical potentials midway between those of the film's equilibria with its two neighbouring solids. In rev-vdW-DF2's tests of this slab with Cl, CO and an adatom, a finer k-mesh than the energies' moved an energy of adsorption by up to 0.02 eV (1.6%), a wider cell (where the site was the same) by 0.01 eV (1.2%), and more held layers by 0.09 eV (7.5%), where the percentages are of those energies' mean size.", "method": "Plane-wave PAW DFT in our DFT code. rev-vdW-DF2 made the structures and vibrations, from starts that learned potentials proposed, and r²SCAN+rVV10, optB88-vdW and RPBE are single points on those structures. optB88-vdW is close kin to rev-vdW-DF2, so their agreement shows little. RPBE has no dispersion, so it binds large fragments too weakly, to the slab and to each other. A star marks what is adsorbed. Energies are electronic, with no zero-point energy unless they say so. PET-MAD ran with D3 dispersion. The slab is Co36Si72, with its lowest 54 atoms held, in a cell of 1.12 nm² by 27.5 Å, with a dipole correction. Its k-mesh is 2×2 shifted for structures and 3×3 shifted for energies, which are extrapolated from a Gaussian smearing of 0.2 eV. Each energy had a search for lower electronic states. rev-vdW-DF2's also tested for a magnet, and the other methods have spin only where it found one. But r²SCAN+rVV10, which favours magnets, was tried with spin on this layer in any case. In a bond or a structure the slab's atoms are marked (s) and the layer's (l), and z is from the slab's highest atom under the layer alone. Atoms count as bonded within 1.22 times the sum of their covalent radii plus 0.1 Å, and hollows of different stacking aren't told apart. Wavenumbers are with the slab held still, so by the reduced mass the stretch of a bond to one of its atoms is too low, by up to about half where that atom is much the lighter. The layer is held still too, so the stretch of a heavy atom's bond to one of its light atoms can be several times too low. The layer serves as the surface. Its atoms stay near their places in the lowest arrangement found in which all touch the slab, and none of the slab's moves by over about 1.8 Å. Each energy is taken against that layer alone. Whatever the equation names is added to the whole layer. Whether such a layer would form, or last at a process's temperature, isn't tested here.", "the_layer_alone_in_rev-vdW-DF2": {"copies_by_their_bonds": {"Co to 3 Co and 4 Si": 6}}, "known_errors": ["Against 9 binding energies of H, O and small molecules on Ru, Rh and Ir, derived from measurements, the mean absolute error was 0.33 eV (29% of the mean size) in rev-vdW-DF2, 0.49 (43%) in r²SCAN+rVV10, 0.33 (29%) in optB88-vdW and 0.29 (25%) in RPBE. In rev-vdW-DF2, all of them were too strong. RPBE's error is mostly that of NH₃ and two alkanes, which it binds too weakly or not at all. In rev-vdW-DF2, 7 differences between them of over 0.2 eV (0.61 on average) were 25% off, and 100% had the right sign. So rev-vdW-DF2 missed our pass mark (0.2 eV and 25%, with differences under 50% off and 85% right in sign). Trends between faces are barely tested. No measured case had a halogen, a precursor or a large ligand, or was on Mo or a compound.", "That check is of clean faces. Among spectators only two values were checked, water's binding among O on Ru and CO's barrier to burning among O on Rh (with 0.44 of a layer, against the measured 0.5), and the mean absolute error was 0.18 eV (20% of the mean size) in rev-vdW-DF2, 0.33 (37%) in r²SCAN+rVV10, 0.18 (21%) in optB88-vdW and 0.27 (30%) in RPBE. These are too few for a pass.", "A lower arrangement may exist. A fragment that is no step's reactant has seldom had such a start.", "Of 161 random states and tops on covered faces, a search twice as long from another seed found one lower by over 0.1 eV for 29 (18%), by 1.12 eV at most, and only a higher one for 25. It found one for 1 of the 2 that had none.", "In 14 random cases with no spin in the narrower cells, VASP's r²SCAN+rVV10 gave the saddles' heights over their two ends within 0.008 eV of this program's on average (1.0% of their mean size), and 0.04 eV at worst."], "search": "The learned potential PET-MAD relaxed 112 starts, and then 64 changes to the lowest. The starts brought the free molecule down onto the layer, and as that could bond its centre to the surface, 48 more were docked. Another learned potential relaxed the lowest again, with more starts. DFT relaxed 5 of the proposed structures.", "reaction": "SiH2I2(g) → SiH2I2*", "its_energy_eV": {"covered": {"rev-vdW-DF2": -2.85, "r²SCAN+rVV10": -2.98, "optB88-vdW": -2.79, "RPBE": -1.62, "range": "1.36 eV, 53% of their mean size (0.19 eV without RPBE)", "signs": "agree"}, "clean": {"rev-vdW-DF2": -0.53, "r²SCAN+rVV10": -0.53, "optB88-vdW": -0.63, "RPBE": 0.24}}, "rise_from_the_clean_face_eV": {"rev-vdW-DF2": -2.32, "r²SCAN+rVV10": -2.45, "optB88-vdW": -2.16, "RPBE": -1.86, "range": "0.59 eV, 27% of their mean size (0.29 eV without RPBE)", "signs": "agree"}, "in_rev-vdW-DF2": {"bonded": "I to 1 Co (×2); Si to 1 Co and 1 Si; H to 1 Co", "bonded_on_the_clean_face": "no bond to the slab", "bonds_to_the_slab_Å": {"I1–Co(l)": [2.57], "Si2–Co(l)": [2.17], "Si2–Si(s)": [2.89], "H3–Co(l)": [1.53], "I5–Co(l)": [2.55]}, "own_bonds_Å": {"I1–Si2": 2.64, "Si2–H3": 1.88, "Si2–H4": 1.5, "Si2–I5": 2.63}, "bader_charge_e": -0.09, "bader_charges_e": {"I1": -0.33, "Si2": 1.45, "H3": -0.26, "H4": -0.63, "I5": -0.32}, "work_function_eV": {"the_layer_alone": 4.79, "with_it": 4.7}, "wavenumbers_cm-1": "30 49 62 92 102 106 220 236 248 332 604 644 739 1802 2101", "structure_Å": "I1 0.00 0.00 2.86; Si2 -0.43 -2.57 2.45; H3 -2.12 -2.59 1.64; H4 -0.98 -2.94 3.80; I5 2.05 -3.37 2.82; Co(l) 0.62 0.47 0.41; Si(s) 0.71 -1.76 -0.08; Co(l) -1.21 -2.86 0.45; Co(l) 2.63 -2.93 0.38"}, "notes": ["SiH2I2* is bound differently on the clean face (no bond to the slab), so the two faces' values are of unlike states."], "doubts": ["Some of these results are doubtful; see the notes after them."], "notes_on_the_results": {"doubts": ["SiH2I2* has a moment in r²SCAN+rVV10 that differs from rev-vdW-DF2's by over 2 μB, so that energy may include the slab's own magnetism.", "In rev-vdW-DF2 2 of 5 starts of SiH2I2* didn't stay as they were. The lowest of those became SiHI2* + H*, 0.07 eV below the given state, which may be short-lived.", "On PET-MAD 79 of 112 starts of SiH2I2* broke up, so it may split as it lands. Its state is only the lowest that stayed whole.", "The layer alone has a moment in r²SCAN+rVV10 that differs from rev-vdW-DF2's by over 2 μB, so that energy may include the slab's own magnetism."]}, "run_times": ["a search for a fragment's layers with the learned potential PET-MAD (134 atoms): 1,951 s on 16 vCPUs (AMD EPYC).", "anneals by molecular dynamics, and relaxations with a learned potential, and not DFT (114 atoms): 98 s on one shared H100.", "relaxations with a learned potential, and not DFT, 2 runs (114 to 119 atoms): 1 to 22 s each on one shared H100.", "rev-vdW-DF2 relaxation of a slab in our DFT code, 9 runs (114 to 119 atoms): 121 to 795 s each on 16 vCPUs (AMD EPYC, Intel Xeon).", "rev-vdW-DF2 single point on a slab in our DFT code, with a search for lower electronic states, 4 runs (114 to 119 atoms): 68 to 1,207 s each on 16 vCPUs (AMD EPYC, Intel Xeon).", "a search for a fragment's poses with the learned potential PET-MAD (119 atoms): 1,533 s on 16 vCPUs (Intel Xeon).", "r²SCAN+rVV10 single point on a slab in our DFT code, with a search for lower electronic states, 2 runs (114 to 119 atoms): 154 to 173 s each on 16 vCPUs (AMD EPYC).", "optB88-vdW single point on a slab in our DFT code, with a search for lower electronic states, 2 runs (114 to 119 atoms): 67 to 149 s each on 16 vCPUs (AMD EPYC, Intel Xeon).", "RPBE single point on a slab in our DFT code, with a search for lower electronic states, 2 runs (114 to 119 atoms): 52 to 55 s each on 16 vCPUs (AMD EPYC).", "r²SCAN+rVV10 single point on a slab in our DFT code, with a search for lower electronic states, 2 runs (114 to 119 atoms): 503 to 551 s each on 32 vCPUs (AMD EPYC, Intel Xeon).", "rev-vdW-DF2 force constants of an adsorbate by finite differences in our DFT code (119 atoms): 945 s on 16 vCPUs (Intel Xeon)."]}